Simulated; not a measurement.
{"formula": "AuAsS", "space_group": "Pca2_1", "property": "point defect", "of": {"defect": "Br on S's site"}, "method": {"name": "DD-RSH-CAM supercell at one k-point, with the atoms held where r²SCAN+rVV10 left them after a search in PBEsol, and corrected for its size", "program": "VASP 6.6.1, with our DFT code for the band gap and the permittivities, and pydefect 0.10.1 for the correction", "known_error": "Seventeen donors' levels were 0.19 eV from measured ones on average, but the six deeper than 0.1 eV were 0.4 off and the worst 1.7."}, "notes": ["Charges from +1 to −1 were calculated, in a supercell of 48 atoms whose images lie 11.3 Å apart. There, at one mean-value k-point, away from Γ, VASP relaxed eleven defect structures with PBEsol, and then, with r²SCAN+rVV10, the best at each charge that the defect held. A relaxation stops, often at its first step in the second functional, once it is predicted to gain under 4 meV more in the first or 8 meV in the second, and that gain is counted. One that runs out of steps may have up to 50 meV left. The size correction (after Kumagai and Oba) uses a static permittivity of 9 to 21 by axis.", "VASP then ran DD-RSH-CAM on three of the defect's structures and on the perfect cell, with the atoms held. Those are the states that were stable in r²SCAN or might become so, and the hybrid hasn't tested any other charge. The valence-band top is the perfect cell's highest level, moved by r²SCAN's step from its k-point to the true top, and the gap of 0.7 eV is DD-RSH-CAM's by our DFT code. These values leave out spin–orbit coupling, which hardly changes the ground state's gap. DD-RSH-CAM's share of exact exchange falls from 100% at short range to 7% at long range, which is the inverse of the crystal's electronic permittivity, and is half way between at 0.4 Å. Where a band edge is made of d levels whose shell isn't full, DD-RSH-CAM's gap can be far too wide: by 1 to 3 eV in the monoxides from MnO to NiO (Liu et al., 2020, J. Phys.: Condens. Matter 32, 015502). In our tests it is 0.7 eV too wide in TiO₂, whose shell is empty, and in LiCoO₂, whose cobalt has no moment, it is 6.5 eV where HSE06 gives 4.2.", "Only the nearest neighbours are listed, so longer bonds may be left out."], "caution": "The crystal's structure or ground state is in some doubt; see the notes after the results.", "values": {"host_band_gap_eV": 0.74, "stable_charges": [1, -1], "transition_levels": [{"charges": "+1/-1", "above_valence_band_eV": 0.51, "below_conduction_band_eV": 0.23}]}, "structure": {"cell": {"a": 7.948, "b": 5.825, "c": 5.666}, "sites": [["Au", "4a", 0.0016, 0.2494, 0], ["As", "4a", 0.0988, 0.1393, 0.4011], ["S", "4a", 0.0871, 0.6406, 0.1033]], "relaxed_in": "r²SCAN+rVV10", "starting_structure": "a calculated one from the Alexandria database"}, "ground_state": {"method": "r²SCAN+rVV10", "program": "our DFT code", "energy_above_hull_meV_per_atom": 5, "magnetic_order": "none"}, "notes_on_the_results": {"notes": ["As the Fermi level rises through the gap, the defect's charge goes from +1 to −1. (+1/−1) lies 0.51 eV above the valence-band top and 0.23 eV below the conduction-band bottom. It takes more than one electron at once (negative U), and there the charge 0 lies 0.12 eV higher.", "Counting from the valence-band top, the study from r²SCAN+rVV10's energies, in HSE06's gap of 0.8 eV, has (+1/0) at 0.56 eV; (0/−1) at 0.63 eV. That puts (+1/0) 0.28 eV and (0/−1) 0.21 eV below HSE06's conduction-band bottom.", "At a charge of +1, it has 1 As at 2.49 Å and 2 Au at 2.63 to 2.68 Å, where S had 1 As at 2.27 Å and 2 Au at 2.44 Å. At a charge of −1, it has 1 As at 2.44 Å and 1 Au at 2.64 Å, where S had 1 As at 2.27 Å and 2 Au at 2.44 Å (of which 1 Au is now 3.39 Å away), and lies 0.6 Å off the site, and 2 Au atoms have moved 0.7 to 0.8 Å off their sites.", "The remaining notes are on the crystal's structure and ground state.", "At its size, the gap in r²SCAN+rVV10 is typically 20 to 40% too narrow, by our tests, and can be under half the real one."]}, "run_times": {"this_property": ["Our DFT code, r²SCAN DFPT permittivity and Born charges with their ground state (12 atoms, 96 k-points, further k-points of its own for the field's response): 5.2 min on 4 vCPUs (Intel Xeon Platinum 8488C).", "Our DFT code, RPA@r²SCAN dielectric matrix at one q-point with its ground state (12 atoms, 2 k-points, 1,094 empty bands, 150 eV screening cutoff): 24 s on 16 vCPUs (AMD EPYC).", "Our DFT code, DD-RSH-CAM single point (12 atoms, 64 k-points): 2.1 min on 16 vCPUs (AMD EPYC).", "Our DFT code, DD-RSH-CAM's screened stand-in single point with band energies (12 atoms, 64 k-points, bands at 4 k-points): 3.5 min on 16 vCPUs (AMD EPYC).", "Our DFT code, r²SCAN single point, 2 runs (12 atoms): 13 s (36 k-points) and 23 s (150 k-points) on 4 vCPUs (AMD EPYC).", "Our DFT code, r²SCAN single point with band energies (12 atoms, 96 k-points, bands at 116 k-points): 12 s on 16 vCPUs (AMD EPYC).", "Our DFT code, r²SCAN single point with band energies, 6 runs (12 atoms): from 18 s (96 k-points, bands at 10 k-points) to 25 s (96 k-points, bands at 22 k-points) on 4 vCPUs (AMD EPYC), summing to 2.0 min.", "Our DFT code, HSE06 single point with band energies (12 atoms, 64 k-points, bands at 4 k-points): 2.4 min on 16 vCPUs (AMD EPYC).", "Our DFT code, r²SCAN DFPT Γ-point phonons, permittivity and Born charges with their ground state (12 atoms, 96 k-points, further k-points of its own for the field's response): 2.0 min on 16 vCPUs (AMD EPYC).", "pydefect, finite-size charge corrections, 12 runs: 2 to 4 s each on 4 vCPUs, summing to 28 s.", "Its runs, timed or not, include those on the perfect crystal, and the semilocal search for the defect's structures."]}}